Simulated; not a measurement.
{"subject": "Segregation of F as an interstitial to the metastable form of the coincidence interface of Si-terminated NiSi2(111) with O-terminated α-quartz SiO2(0001)", "series": ["Guests as interstitials at the metastable form of the coincidence interface of Si-terminated NiSi2(111) with O-terminated α-quartz SiO2(0001), in which the guest changes", "F as an interstitial at the interfaces of NiSi2 (fluorite), in which the other material or the faces that meet changes"], "method": "Plane-wave PAW r²SCAN, at a cutoff of 570 eV, with no spin–orbit coupling, zero-point energy or entropy. The periodic cell has 179 sites and one guest for every 0.88 nm² of the interface, 10.1 Å from its images. Its size is fixed, and its second interface, whose atoms are held, is 16.7 Å away across the NiSi2. The learned potential PET-MAD proposed forms at the interface from 66 starts. r²SCAN relaxed 7 of those forms, mostly the likeliest to be lowest. The perfect crystal, in a cell of 96 sites, was searched likewise. Throughout, the perfect crystal included, the guest is an added atom. It may prefer another sort of site, which isn't compared here. A guest beside a vacancy wasn't tried, and a large one may lie lower there. Nor was it tried on the sites of the SiO2 or inside that, where it may lie lower. Relaxations ran to 0.015 eV/Å, looser than the program's default, on 4 k-points with a Gaussian smearing of 0.25 eV. Each energy is a single point on 24 k-points, at a smearing of 0.15 eV, with a search for lower electronic states, extrapolated to no smearing. In those the program solves a few k-points and interpolates to the rest, which isn't its default, and the search's trials take a coarser mesh. The other cells' meshes are about as dense. The other methods are such single points on r²SCAN's lowest structures, scaled to their own volume of NiSi2: PBEsol (510 eV, lengths × 1.0007) and RPBE (510 eV, lengths × 1.0174). Neighbours are an element's atoms up to 1.25 times as far as its nearest. A Bader charge is left out where the program warned that the basins are ill-defined. A segregation energy is a form's energy less that of the guest's lowest form in the perfect crystal, so a negative one means that the interface binds it. Whether the guest would dissolve or precipitate isn't tested.", "known_errors": "In our tests on 6 cases at interfaces, twice the area moved the lowest segregation energy by 0.04 eV on average (8% of the mean size, and at most 0.11 eV), and the change in the work of separation by 0.07 eV on average (8% of the mean size, and at most 0.18 eV). Harder searches on other potentials found a form over 0.05 eV lower, in the bulk or at the interface, in none of 20 random cases, and on the faces in 4 of 20. None of those tests had a compound wire or SiO2. An added guest in a conducting compound has many forms. ", "lab_check": "Too few measurements could be compared to pass or fail our segregation energies at interfaces. Against the only one, a loosely measured enthalpy at Al's interface with Al₂O₃, r²SCAN bound the guest too weakly, by 57% of the measured size.", "clean_interface": {"method": "r²SCAN", "surface_cells_of_wire_and_partner": [7, 4], "angle_between_their_shortest_lattice_vectors_deg": 19.1, "wire_strain_percent": 0, "partner_principal_strains_percent": [2.4, 2.4], "wire_thickness_A": 16.7, "partner_thickness_A": 10.9, "wire_atoms_in_a_full_layer": 21, "wire_atoms_added_at_the_interface": 6, "wires_outer_layers": [{"atoms": 27, "spacing_from_the_partners_first_layer_A": 3.19}], "pairs_across_the_interface": {"Ni-O": {"shortest_A": 3.21}, "Ni-Si": {"shortest_A": 3.96}, "Si-O": {"shortest_A": 1.61, "within_2.12_A": {"pairs_per_nm2": 9.1, "mean_A": 1.64}}, "Si-Si": {"shortest_A": 3.0}}, "a_layer_of_the_wire": "It has 3 planes, over which its values are means. The outermost plane is 1.78 Å from the partner's first layer.", "work_of_separation_J_m2": 5.47, "parted_face": "The faces keep the interface's own arrangement or number of atoms, so they aren't both perfect.", "work_of_adhesion_against_a_perfect_face_J_m2": 4.78, "work_of_parting_one_layer_within_the_wire_J_m2": 2.41, "bonds_that_the_partners_bare_face_formed_A": {"O-O": [1.45, 1.45]}, "partner": "Every layer of it has distorted, by 0.23 to 0.83 Å.", "found_by": "learned potentials' searches over translations and the number of the wire's formula units, with the lowest forms relaxed in r²SCAN. The orientation and termination were chosen, and the interface was kept sharp.", "antisites": "The clean interface already has Ni on a site of the crystal's Si (2.4 Å from the plane). Sites here are named by their atoms in the clean cell. So a guest or vacancy in such an atom's place is really on the other sublattice, and its binding includes that antisite's removal, while the other element in its place restores the crystal's order."}, "doubts": ["Some of these results are doubtful; see the notes after them."], "in_the_perfect_crystal": [{"form": "interstitial", "r²SCAN": {"nearest_site_of_the_clean_cell_A": 2.33, "guest_to_neighbours_A": {"Si": [2.35, 2.35, 2.35, 2.35, 2.35, 2.35, 2.35, 2.35], "Ni": [2.75, 2.75, 2.75, 2.75, 2.75, 2.76]}, "guest_Voronoi_volume_A3": 10.1, "largest_move_of_the_host_A": 0.06, "guest_Bader_charge_e": -0.89}}, {"form": "interstitial", "r²SCAN": {"nearest_site_of_the_clean_cell_A": 1.38, "guest_to_neighbours_A": {"Si": [1.78, 1.78], "Ni": [2.04, 2.53]}, "guest_Voronoi_volume_A3": 12.3, "largest_move_of_the_host_A": 0.53, "guest_Bader_charge_e": -1.0, "above_the_lowest_eV": 0.83}}], "at_the_interface": [{"form": "interstitial, 0.5 Å from the plane", "such_places_per_nm2": 1.14, "r²SCAN": {"nearest_site_of_the_clean_cell_A": 1.66, "guest_to_neighbours_A": {"Si": [1.62]}, "guest_Voronoi_volume_A3": 21.5, "largest_move_of_the_host_A": 0.13, "guest_Bader_charge_e": -0.9, "segregation_energy_eV": -4.01}}, {"form": "interstitial, 0.2 Å from the plane", "such_places_per_nm2": 1.14, "r²SCAN": {"nearest_site_of_the_clean_cell_A": 2.14, "guest_to_neighbours_A": {"Si": [1.64]}, "guest_Voronoi_volume_A3": 19.2, "largest_move_of_the_host_A": 0.5, "guest_Bader_charge_e": -0.9, "segregation_energy_eV": -3.92}}, {"form": "interstitial, on the plane", "such_places_per_nm2": 1.14, "r²SCAN": {"nearest_site_of_the_clean_cell_A": 1.1, "guest_to_neighbours_A": {"Si": [1.67], "Ni": [1.96]}, "guest_Voronoi_volume_A3": 16.2, "largest_move_of_the_host_A": 2.28, "guest_Bader_charge_e": -0.87, "segregation_energy_eV": -3.55}}, {"form": "interstitial, 1.6 Å from the plane, towards the SiO2", "such_places_per_nm2": 1.14, "r²SCAN": {"nearest_site_of_the_clean_cell_A": 1.52, "guest_to_neighbours_A": {"Si": [1.61]}, "guest_Voronoi_volume_A3": 14.6, "largest_move_of_the_host_A": 0.92, "guest_Bader_charge_e": -0.9, "segregation_energy_eV": -3.5}}, {"form": "interstitial, 0.4 Å from the plane, towards the SiO2", "such_places_per_nm2": 1.14, "r²SCAN": {"nearest_site_of_the_clean_cell_A": 2.19, "guest_to_neighbours_A": {"Si": [1.61]}, "guest_Voronoi_volume_A3": 16.7, "largest_move_of_the_host_A": 0.91, "segregation_energy_eV": -3.43}}, {"form": "interstitial, on the plane", "such_places_per_nm2": 1.14, "r²SCAN": {"nearest_site_of_the_clean_cell_A": 1.97, "guest_to_neighbours_A": {"Si": [1.63]}, "guest_Voronoi_volume_A3": 18.7, "largest_move_of_the_host_A": 1.05, "guest_Bader_charge_e": -0.9, "segregation_energy_eV": -3.11}}], "lowest_form": {"segregation_energy_eV": {"r²SCAN": -4.01, "PBEsol": -3.44, "RPBE": -3.61}, "agreement": "The methods agree on the sign. In r²SCAN, PBEsol and RPBE the interface binds the guest. They span 0.57 eV, or 14% of the largest."}, "cohesion": {"method": "The cell is parted between its two materials by 13 Å of vacuum, with a dipole correction, and relaxed. The change in the work of separation is the guest's energy on the faces less that in its lowest form at the interface (Rice and Wang's measure), so a positive one strengthens it and a negative one embrittles it. This is ideal brittle parting, with no plasticity, and it matters only as far as the guest gathers there. r²SCAN relaxed 4 of the potential's forms on the faces. The two materials stay joined at the cell's second interface.", "lab_check": "This sort missed its lab check, of the sign of a guest's effect on adhesion. With the guest in the lowest form that counted on either face, r²SCAN (in some cases r²SCAN+rVV10) had the right sign in 12 of 13 cases where it lowers a measured adhesion, and in 6 of 11 where it raises one (3 of 11 before we found values on oxides' faces unsound, and stopped counting them). With the guest kept on the wire's face those were 9 of 13 and 9 of 11. Most of the measurements are loose, and a bare face can be far more reactive than a real one.", "doubts": ["The bare oxygen-rich face is far more reactive than a real one, and the lowest way of pairing its oxygens wasn't searched for.", "Some of these results are doubtful; see the notes after them."], "with_the_guest_on_the_face_of_the_wire": {"form": "added, 1.7 Å beyond the outermost plane of the face of NiSi2", "r²SCAN": {"guest_to_neighbours_A": {"Si": [1.6]}, "largest_move_of_the_host_A": 0.69, "guest_Bader_charge_e": -0.88, "change_in_work_function_eV": 0.33, "segregation_energy_eV": -4.28}}, "with_the_guest_on_the_face_of_the_other_material": "No value is given. That parting may be the easier one.", "notes_on_the_results": {"doubts": ["In r²SCAN, PBEsol and RPBE, on the faces, the cell without the guest is magnetic, and the guest can change its moments.", "The clean NiSi2 parts more easily within itself, so this isn't where the joint would break, and its own atoms may also gain by staying on the other face.", "So its faces are metastable, and the value of a guest that disturbs them is unsure by up to about 1.2 eV."]}}, "structure": {"about": "The lowest form at the interface, relaxed in r²SCAN, in Å, from the guest outwards. The interface is normal to z.", "cell": [[9.52, 3.298, 0.0], [-7.616, 6.596, 0.0], [-0.165, -0.34, 27.524]], "atoms": "F 0.00 0.00 0.00; Si -0.16 -0.05 -1.61; O -1.56 -1.87 1.24; O -2.66 0.65 1.27; Ni 1.78 0.89 -2.45; Si -2.24 -0.67 2.12; Si -0.51 -3.03 0.83; O 1.20 0.62 2.90; Ni -0.20 -2.29 -2.38; Ni -2.04 1.05 -2.46; O 2.12 2.48 1.21; O 0.78 -2.91 1.81; O -1.26 -0.22 3.30; Si 2.50 1.31 2.27; Si -0.07 2.15 -2.93; Si 1.20 3.46 0.26; O -0.23 3.50 1.11; Si 1.70 -1.23 -3.07; O 3.35 0.10 1.62; Si -2.07 -1.13 -3.04; Si 0.15 0.11 4.00; Si 3.71 -0.04 -1.58; Si 1.71 -3.34 -1.52; Ni 1.66 3.25 -1.88; Si -2.10 3.21 -1.66; Si -3.96 1.29 0.50; Si -2.19 -3.31 -1.64; Si -4.01 0.09 -1.56; Si 4.21 -0.83 0.62; Ni -0.35 -4.37 -0.81; O -3.61 -1.26 2.74; Si 3.70 -2.99 -0.17; Ni 3.61 -2.29 -2.46; O 0.64 -1.24 4.78; Si 1.76 -4.01 2.51; Si 1.71 1.00 -4.67; Ni -0.34 4.44 -2.42; Si 3.56 2.22 -2.88; Ni -3.98 -2.14 -2.35; O -2.01 3.60 3.07; Si -0.21 -2.30 -4.64; Si -2.08 1.02 -4.69; O 3.39 1.95 3.47; O -0.08 1.29 5.07; O 2.95 -3.11 3.11; Si -3.96 2.11 -3.15; Si -0.26 -4.52 -3.17; O -5.20 1.41 1.59; Ni -0.19 2.12 -5.45; Ni 1.69 -1.22 -5.48; O 5.70 -1.01 1.30; Ni -2.09 -1.19 -5.46; Si -0.20 -0.08 -6.20; Si -4.62 -1.13 4.00; O 0.97 3.74 4.90; Si -0.12 -2.19 5.86; O -0.79 -3.49 5.16; Si 3.60 -2.29 -4.71; Si 5.45 -1.07 -3.08; Si -0.69 -4.75 4.17; Si -0.22 4.32 -4.66; Si 0.48 2.56 5.88; O 4.29 -1.38 4.61; Ni -5.88 1.18 -2.46; Si 4.28 -2.87 4.01; O -4.51 0.31 4.72; O -3.41 2.65 5.20; O -1.33 -1.34 6.50; Ni 3.61 2.13 -5.42; Ni -0.23 -4.47 -5.52; Ni -4.01 2.11 -5.50; Si 3.58 -0.06 -6.18; Si 1.71 3.21 -6.18; Si 6.59 -2.11 2.12; Si 5.51 1.07 -4.62; Si -2.10 3.22 -6.18; Si -4.09 1.34 5.89; Si 1.69 -3.40 -6.24; O 1.75 2.11 6.78; Si -4.00 -0.10 -6.20; Si -2.13 -3.37 -6.22; O 5.33 1.02 5.05; O -0.77 3.11 6.73; O -2.96 0.72 6.83; Si 4.79 -0.33 5.74; O 3.50 0.04 6.62; O 0.92 -2.65 7.00; Si -5.93 1.04 -4.68; Ni 5.49 -1.15 -5.45; Si -2.08 -0.39 7.56; O -6.80 1.82 3.57; Si -0.19 2.12 -7.76; Si 1.69 -1.20 -7.79; Si 2.66 1.03 7.58; Si -2.11 -1.18 -7.77; O 7.71 -1.29 2.99; O -0.98 0.41 8.43; O 1.66 0.03 8.39; Ni -0.21 -0.09 -8.55; Si 3.61 2.12 -7.74; O -5.40 1.70 6.78; Si 1.48 -3.91 7.85; O 6.02 -0.96 6.60; Si -0.22 -4.46 -7.81; Si -4.01 2.12 -7.79; O -3.09 -1.34 8.39; Ni 3.59 -0.07 -8.51; Ni 1.71 3.22 -8.51; Si 0.37 0.39 9.31; Ni -2.10 3.23 -8.51; Ni 1.70 -3.40 -8.59; O 3.72 1.89 8.46; Ni -4.01 -0.08 -8.54; Ni -2.13 -3.36 -8.56; Si 1.70 1.04 -9.30; Si 5.50 -1.16 -7.76; Si -2.11 1.03 -9.30; Si -0.21 -2.29 -9.34; O 4.75 -2.55 8.14; O 0.23 -4.60 8.63; O 2.52 -3.48 9.00; Si 6.23 -2.25 7.57; O 0.78 1.83 9.91; Si 3.61 -2.27 -9.29; Si -0.20 4.32 -9.29; Si -4.41 -1.45 9.30; O 0.09 -0.64 10.52; Si 3.88 -2.77 9.48; Si -1.00 -4.84 9.64; Si 5.49 1.02 -9.32; Si -0.22 -0.08 -10.90; O 3.45 -1.42 10.28; Si -5.92 1.00 -9.34; O -1.55 -3.55 10.47; O -2.80 2.90 10.43; O -4.36 -0.23 10.38; O 5.16 0.43 10.08; Si 3.60 -0.06 -10.86; Si 1.70 3.22 -10.86; Si -2.09 3.22 -10.85; Si 1.71 -3.40 -10.92; O 7.26 -2.04 8.79; Si -4.02 -0.08 -10.89; Si -2.13 -3.36 -10.91; O 1.38 4.04 10.87; Si 1.30 2.42 11.37; Ni 1.69 1.05 -11.58; Ni -2.11 1.04 -11.60; Ni -0.20 -2.31 -11.66; Si 4.20 -0.28 11.23; Si -0.38 -0.44 12.09; Ni 3.64 -2.27 -11.58; Ni -0.20 4.32 -11.57; Si 1.73 -1.14 -12.34; Si -2.34 2.92 12.02; Si -0.21 2.14 -12.44; Si -2.13 -1.16 -12.40; Si -2.24 -3.56 11.99; Si -4.24 -0.39 12.02; Si 1.57 -3.68 12.23; Ni 5.47 1.04 -11.62; Ni -0.41 1.83 12.84; Ni -5.92 0.97 -11.66; Ni 3.32 1.63 12.60; Si -4.02 2.13 -12.37; Ni -2.33 -1.45 12.90; Ni 1.48 -1.55 13.01; Si 3.56 2.08 -12.58; Si -0.21 -4.53 -12.45; Si 1.47 0.65 13.52; Si -2.30 0.73 13.45; Si 5.53 -1.16 -12.45; Ni -0.37 -4.83 12.84; Si -0.43 -2.63 13.47; Ni -4.22 1.76 12.95; Ni 5.41 -1.44 12.81; Si -0.37 3.99 13.54; Si 3.48 -2.57 13.51; Si 5.29 0.73 13.50; Si -6.13 0.56 13.44"}, "notes_on_the_results": {"doubts": ["The clean interface is only metastable. "]}, "run_times": ["relaxations with the learned potential PET-MAD, which propose the guest's sites, 4 runs (96 to 179 atoms): 256 to 2,629 s each on 16 vCPUs (AMD EPYC).", "r²SCAN relaxation, 20 runs (96 to 180 atoms): 101 to 1,874 s each on 8 vCPUs (AMD EPYC, Intel Xeon).", "r²SCAN single point, with a search for lower electronic states, in the DFT code, 3 runs (96 to 97 atoms): 470 to 655 s each on 8 vCPUs (AMD EPYC).", "PBEsol stresses of the perfect crystal, for its lattice, in the DFT code (3 atoms): 6 s on 16 vCPUs (AMD EPYC).", "PBEsol single point, with a search for lower electronic states, in the DFT code, 2 runs (96 to 97 atoms): 281 to 307 s each on 8 vCPUs (AMD EPYC).", "RPBE stresses of the perfect crystal, for its lattice, in the DFT code (3 atoms): 6 s on 16 vCPUs (AMD EPYC).", "RPBE single point, with a search for lower electronic states, in the DFT code, 2 runs (96 to 97 atoms): 262 to 328 s each on 8 vCPUs (AMD EPYC).", "r²SCAN single point, with a search for lower electronic states, in the DFT code (179 atoms): 926 s on 16 vCPUs (AMD EPYC).", "r²SCAN single point, with a search for lower electronic states, in the DFT code, 7 runs (179 to 180 atoms): 42 to 133 s each on one H200.", "r²SCAN single point, with a search for lower electronic states, in the DFT code, 4 runs (180 atoms): 47 to 53 s each on one H100.", "PBEsol single point, with a search for lower electronic states, in the DFT code, 6 runs (179 to 180 atoms): 21 to 75 s each on one H200.", "RPBE single point, with a search for lower electronic states, in the DFT code, 6 runs (179 to 180 atoms): 22 to 88 s each on one H200.", "r²SCAN relaxation, 8 runs (179 to 180 atoms): 29 to 52 s each on one H200."]}